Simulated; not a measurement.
{"formula": "K3NaU2Te6", "space_group": "C2/m", "property": "magnetic ground state among collinear orders", "method": {"name": "r²SCAN+rVV10", "program": "dft", "known_error": "On compounds of Ce, Yb and the actinides in our tests, it told rightly whether a magnet has a net moment or is an antiferromagnet in 29 of 41, and gave moments to 30 of 43 that have no magnetic order. Its competing phases and elements may have used any of our builds. Put on one zero, their energies agreed within 0.13 meV per atom in nine of ten, but about one magnetic run in fifty ended in another state."}, "notes": ["The moments are spins alone, and a site's is that within a sphere whose radius is about 0.4 of its atom's shortest bond.", "A label such as Te1 counts that element's sites, in the structure's order.", "The values with spin–orbit coupling rest on a further run, with no atom moved and the spins started along c. All the others leave it out. A small change in an actinide's spin doesn't show that the coupling matters little.", "The polarisation is averaged over about 0.1 eV.", "A partly filled 5f shell has several states in r²SCAN, and a calculation can end in one that is up to 0.1 eV per atom above the lowest, with another gap and another ranking of the magnetic orders. In our tests, r²SCAN's volumes for metals with moments on uranium ran from 4% too small to 7% too large.", "The moments on uranium are the spins alone, without the orbital moment, which opposes the spin and is usually as large or larger. The real moments on uranium, and their order, may be quite different, and in many such metals they vanish.", "The ground state's two gaps alone don't show whether spin–orbit coupling has inverted the bands.", "r²SCAN+rVV10 can give a metal moments that are too large, or that the real one lacks, and can choose the wrong order."], "caution": "Some of these results are doubtful; see the notes after them.", "structure": {"cell": {"a": 7.861, "b": 13.603, "c": 8.481, "beta": 107.91}, "sites": [["K", "2a", 0, 0, 0], ["K", "4g", 0, 0.3414, 0], ["Na", "2d", 0, 0.5, 0.5], ["U", "4h", 0, 0.1675, 0.5], ["Te", "4i", 0.2193, 0, 0.7103], ["Te", "8j", 0.2478, 0.3238, 0.7143]], "relaxed_in": "r²SCAN+rVV10", "starting_structure": "a calculated one from the Alexandria database"}, "values": {"magnetic_order": "ferromagnetic", "kind_of_order_is_decided_in_this_method": false, "net_moment_μB_per_formula_unit": 4.0, "magnetisation_T": 0.11, "site_moments_μB": {"U": 2.24, "Te1": -0.1, "Te2": -0.1}, "spin_polarisation_at_fermi_level_percent": 100, "whole_band_gap_of_the_insulating_spin_eV": 2.28, "with_spin_orbit": {"sizes_of_spin_moments_μB": {"U": 2.08}, "net_spin_moment_μB_per_formula_unit": 3.83}, "without_it_on_the_same_k_points": {"sizes_of_spin_moments_μB": {"U": 2.24}, "net_spin_moment_μB_per_formula_unit": 4.0}, "list_of_orders_from_another_structure_or_filling": [{"order": "spins opposed in half of the U–U pairs at 4.49 Å, none at 4.53 Å and half at 8.58 Å", "energy_meV_per_magnetic_atom": -66}, {"order": "spins opposed in all of the U–U pairs at 4.49 Å, all at 4.53 Å and none at 8.58 Å", "energy_meV_per_magnetic_atom": -58}, {"order": "spins opposed in all of the U–U pairs at 4.49 Å, all at 4.53 Å and all at 8.58 Å", "energy_meV_per_magnetic_atom": -57}, {"order": "spins opposed in none of the U–U pairs at 4.49 Å, all at 4.53 Å and none at 8.58 Å", "energy_meV_per_magnetic_atom": -52}, {"order": "parallel spins", "energy_meV_per_magnetic_atom": 0}]}, "ground_state": {"method": "r²SCAN+rVV10", "program": "dft", "energy_above_hull_meV_per_atom": 0}, "notes_on_the_results": {"notes": ["By their coarse meshes of k-points, the list's energies can be several meV off.", "The magnetic order is undecided, since an order that lay near or below parallel spins in rougher runs has no final run on this structure. The values are for the lowest that has one.", "This is the lowest state found from 11 collinear starts. The list's distances and energies, per U, are from rougher runs with fewer k-points, on the structure to which parallel spins first relaxed. With the two compared states relaxed and with the full k-points, the best other state lies 11.5 meV per U higher. The gap depends on the magnetic order: on the k-points of the final runs in r²SCAN+rVV10, an order with opposed spins at +11.5 meV per U has a gap of about 0.4 eV, where the given order has none. The list leaves out further states, from −43 up.", "Parallel spins gain 135 meV per U in another structure, to which an opposed order led. Much of that gain may come from another filling of the f orbitals, and not from the atoms' moves.", "Another order, which lay 58 meV per U below parallel spins in the rougher runs, has no final run on this state's structure. So their lead may be smaller.", "The list is from before parallel spins gained 135 meV per U, so its differences hold much of that gain, and aren't couplings of the spins.", "It is a half-metal, with its gap in the minority spin. DFT can miss strong correlation in the 5f bands of uranium, so the real states at the Fermi level may be quite different.", "The ground state's bands, in r²SCAN+rVV10, touch or overlap only slightly, and that functional can close a real gap."]}}